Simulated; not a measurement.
{"formula": "VPd6Sb", "space_group": "P4/mmm", "property": "Bader charges", "method": {"name": "r²SCAN, with Bader's analysis of the density", "program": "our DFT code", "known_error": "In our tests on over 100 crystals, our DFT code's and VASP's mean charges of an element differed by 0.01 e in the median, and by about 0.3 e at most, in perchlorates, where our DFT code's match a calculation with all the electrons."}, "notes": ["Sites are numbered by element in the order of the structure's list, and are given only where an element's atoms differ by 0.05 e or more.", "A Bader charge is not an oxidation state: in a salt it's usually smaller, and in an alloy it also counts how the atoms share the space.", "Our own script averages the atoms' charges, and gives any maximum of the density on a bond between two like atoms of a non-metal or metalloid to those atoms.", "Electrons between the atoms, as in an electride, count as an atom's unless the density has a maximum there.", "The values leave out spin–orbit coupling.", "The remaining notes are on the crystal's structure and ground state.", "r²SCAN can give a metal moments that are too large, or that the real one lacks, and can choose the wrong order."], "values": {"mean_charges_e": {"V": 1.27, "Pd": -0.31, "Sb": 0.61}, "charges_of_unlike_sites_e": {"Pd1": -0.37, "Pd2": -0.24, "Pd3": -0.32}, "mean_basin_volumes_Å3": {"V": 10.3, "Pd": 16.0, "Sb": 17.1}}, "structure": {"cell": {"a": 3.954, "c": 7.893}, "sites": [["V", "1a", 0, 0, 0], ["Pd", "1c", 0.5, 0.5, 0], ["Pd", "1d", 0.5, 0.5, 0.5], ["Pd", "4i", 0, 0.5, 0.24], ["Sb", "1b", 0, 0, 0.5]], "relaxed_in": "r²SCAN", "starting_structure": "a calculated one from the Alexandria database"}, "ground_state": {"method": "r²SCAN", "program": "our DFT code", "energy_above_hull_meV_per_atom": 27, "magnetic_order": "antiferromagnetic"}, "run_times": {"this_property": ["Our DFT code, r²SCAN single point with Bader charges (16 atoms, 392 k-points, spin-polarised): 74 s on 16 vCPUs (AMD EPYC)."]}}